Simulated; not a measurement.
{"formula": "SrPd8Cu4", "space_group": "I4/mmm", "property": "Bader charges", "method": {"name": "r²SCAN, with Bader's analysis of the density", "program": "our DFT code", "known_error": "In our tests on over 100 crystals, our DFT code's and VASP's mean charges of an element differed by 0.01 e in the median, and by about 0.3 e at most, in perchlorates, where our DFT code's match a calculation with all the electrons."}, "notes": ["Sites are numbered by element in the order of the structure's list, and are given only where an element's atoms differ by 0.05 e or more.", "A Bader charge is not an oxidation state: in a salt it's usually smaller, and in an alloy it also counts how the atoms share the space.", "Our own script averages the atoms' charges, and gives any maximum of the density on a bond between two like atoms of a non-metal or metalloid to those atoms.", "Electrons between the atoms, as in an electride, count as an atom's unless the density has a maximum there."], "structure": {"cell": {"a": 8.937, "c": 4.966}, "sites": [["Sr", "2a", 0, 0, 0], ["Pd", "8i", 0.3513, 0, 0], ["Pd", "8j", 0.2777, 0.5, 0], ["Cu", "8f", 0.25, 0.25, 0.25]], "relaxed_in": "r²SCAN", "starting_structure": "a calculated one from the Alexandria database"}, "values": {"mean_charges_e": {"Sr": 1.39, "Pd": -0.25, "Cu": 0.15}, "charges_of_unlike_sites_e": {"Pd1": -0.18, "Pd2": -0.32}, "mean_basin_volumes_Å3": {"Sr": 16.4, "Pd": 16.9, "Cu": 11.8}}, "ground_state": {"method": "r²SCAN", "program": "our DFT code", "energy_above_hull_meV_per_atom": 15, "magnetic_order": "none"}, "run_times": {"this_property": ["Our DFT code, r²SCAN single point with Bader charges (13 atoms, 500 k-points): 40 s on 4 vCPUs (AMD EPYC)."]}}